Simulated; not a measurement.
{"formula": "BeSnAs2", "space_group": "I-42d", "property": "Seebeck coefficient against doping and temperature", "of": {"carriers": "electrons"}, "method": {"name": "Boltzmann equation at a constant relaxation time, on r²SCAN's bands with spin–orbit coupling", "program": "The DFT code and BoltzTraP2 26.3.1", "known_error": "In our tests on 18 doped crystals with gaps under 1 eV in r²SCAN, it missed 76 measured coefficients by 24 μV/K in the median, and nine in ten by under 100."}, "notes": ["BoltzTraP2 interpolated the bands from 244 k-points that symmetry leaves distinct, and misses further points near the edges by about 1 meV.", "Each mass is that of one parabolic band with as many electrons and the same conductivity or Seebeck coefficient. Those are of the electrons alone, and count the undoped crystal's own among them.", "The values without an axis are for grains of all orientations side by side.", "While one sign of carrier conducts, the coefficient depends on how the relaxation time changes with energy, and not on its length. The second set of values has scattering in proportion to the density of states, which in doped crystals missed measurements by more, nearly always falling short, and sometimes had the wrong sign.", "Doping only moves the Fermi level in the static crystal's bands, which is crude at 10²¹ per cm³. Phonon drag and polarons are left out, and whether the crystal can be so doped or so heated isn't calculated.", "The remaining notes are on the crystal's structure and ground state.", "With spin–orbit coupling a gap in r²SCAN is usually too narrow, so it needn't be nearer the real one than the gap without."], "caution": "Some of these results are doubtful; see the notes after them.", "structure": {"cell": {"a": 5.613, "c": 11.295}, "sites": [["Be", "4a", 0, 0, 0], ["Sn", "4b", 0, 0, 0.5], ["As", "8d", 0.1974, 0.25, 0.125]], "relaxed_in": "r²SCAN", "starting_structure": "a calculated one from the Materials Project"}, "values": {"net_doping_per_cm3": [1e+18, 1e+19, 1e+20, 1e+21], "seebeck_coefficient_microvolt_per_K": {"300 K": [-440, -247, -94, -50], "600 K": [-553, -358, -186, -96], "900 K": [-556, -444, -263, -135]}, "seebeck_coefficient_with_scattering_by_density_of_states_microvolt_per_K": {"300 K": [-381, -192, -44, -16], "600 K": [-472, -277, -101, -28], "900 K": [-428, -337, -154, -45]}, "seebeck_coefficient_by_axis_microvolt_per_K": {"a": {"300 K": [-441, -248, -94, -48], "600 K": [-552, -356, -184, -92], "900 K": [-570, -440, -258, -131]}, "c": {"300 K": [-430, -236, -89, -67], "600 K": [-568, -375, -220, -123], "900 K": [-435, -488, -312, -165]}}, "conductivity_over_relaxation_time_1e18_per_ohm_m_s": {"300 K": [0.084, 0.83, 7.4, 59], "600 K": [0.074, 0.74, 6.9, 58], "900 K": [0.075, 0.67, 6.4, 56]}, "conductivity_over_relaxation_time_by_axis_1e18_per_ohm_m_s": {"a": {"300 K": [0.12, 1.2, 10, 78], "600 K": [0.1, 1.0, 9.5, 76], "900 K": [0.1, 0.91, 8.7, 73]}, "c": {"300 K": [0.02, 0.2, 1.5, 22], "600 K": [0.017, 0.17, 1.6, 22], "900 K": [0.023, 0.18, 1.8, 22]}}, "undoped_seebeck_coefficient_microvolt_per_K": {"600 K": -41, "900 K": -27}, "undoped_seebeck_coefficient_with_scattering_by_density_of_states_microvolt_per_K": {"600 K": 170, "900 K": 101}, "undoped_seebeck_coefficient_by_axis_microvolt_per_K": {"a": {"600 K": -173, "900 K": -123}, "c": {"600 K": 541, "900 K": 369}}, "undoped_conductivity_over_relaxation_time_1e18_per_ohm_m_s": {"600 K": 0.00092, "900 K": 0.034}, "undoped_conductivity_over_relaxation_time_by_axis_1e18_per_ohm_m_s": {"a": {"600 K": 0.0011, "900 K": 0.041}, "c": {"600 K": 0.00051, "900 K": 0.02}}, "undoped_carriers_of_each_sign_per_cm3": {"600 K": 6400000000000000.0, "900 K": 2.6e+17}, "fermi_level_above_the_conduction_band_bottom_eV": {"300 K": [-0.07, 0.0, 0.1, 0.34], "600 K": [-0.2, -0.07, 0.07, 0.32], "900 K": [-0.35, -0.18, 0.02, 0.29]}, "conductivity_mass_in_electron_masses": {"300 K": [0.33, 0.34, 0.38, 0.48], "600 K": [0.38, 0.38, 0.41, 0.49], "900 K": [0.42, 0.42, 0.44, 0.5]}, "seebeck_mass_in_electron_masses": {"300 K": [0.66, 0.66, 0.72, 1.7], "600 K": [0.79, 0.8, 0.92, 1.7], "900 K": [1.1, 1.1, 1.2, 1.8]}, "highest_power_factor_over_relaxation_time_1e10_W_per_m_K2_s": {"300 K": 15, "600 K": 54, "900 K": 100}, "doping_at_that_power_factor_per_cm3": {"300 K": 1e+21, "600 K": 1e+21, "900 K": 1e+21}, "seebeck_coefficient_at_that_power_factor_microvolt_per_K": {"300 K": -50, "600 K": -96, "900 K": -135}, "with_a_coefficient_of_at_least_100_microvolt_per_K": {"highest_power_factor_over_relaxation_time_1e10_W_per_m_K2_s": {"300 K": 6.7, "600 K": 51}, "doping_at_that_power_factor_per_cm3": {"300 K": 5e+19, "600 K": 9e+20}, "seebeck_coefficient_at_that_power_factor_microvolt_per_K": {"300 K": -135, "600 K": -101}}, "gap_of_these_bands_eV": 0.88}, "ground_state": {"method": "r²SCAN", "program": "dft", "energy_above_hull_meV_per_atom": 0, "magnetic_order": "none"}, "notes_on_the_results": {"notes": ["The undoped crystal's own electrons and holes change the coefficient by 10 μV/K or more up to 10¹⁸ per cm³ at 900 K, and the second set's often at heavier doping and lower temperature too. Those values hang on the gap, and on giving electrons and holes the same relaxation time. r²SCAN usually makes a gap too narrow. HSE06 gives these bands a gap of 1.22 eV.", "The bands have a gap of 0.88 eV, against a gap of 0.99 eV without spin–orbit coupling.", "Within 0.3 eV of their bottom, the conduction bands have minima at a point near k = (0, 0, 0.72) (2 valleys), at the zone-boundary point k = (0.5, 0.5, 0) (2 valleys, 0.17 eV higher), at the zone-boundary point k = (0.5, 0.5, 0) (2 valleys, 0.22 eV higher) and at Γ (one valley, 0.29 eV higher). Here k is in the reciprocal axes of the conventional cell. Valleys with a barrier of under 15 meV between them count as one.", "The undoped values hang on the gap, and the coefficient above all on the assumption that electrons and holes have the same relaxation time. At 600 and 900 K the two sets disagree even in its sign, so the bands alone don't settle it. At 600 K they hold only for a perfect crystal, since a real one's defects can outnumber so few carriers. At 300 K the gap is too wide for the sums to give them.", "The highest power factor is sought among the dopings of 10¹⁷ to 10²¹ per cm³ that give the coefficient the carriers' own sign, and leave the Fermi level within 0.5 eV of the gap. At 300, 600 and 900 K it is still rising at one of those limits. At 300 and 600 K its coefficient is under 100 μV/K in size, so the carriers' own conduction of heat would leave a poor thermoelectric.", "The remaining notes are on the crystal's structure and ground state.", "At its size, the gap in r²SCAN is typically 20 to 40% too narrow, by our tests, and can be under half the real one."]}, "run_times": {"this_property": ["r²SCAN+SOC single point with band energies, 4 runs (8 atoms, 75 k-points): from 11 s (bands at 24 k-points) to 29 s (bands at 119 k-points) on 16 vCPUs (AMD EPYC), summing to 83 s.", "BoltzTraP2, band interpolation and Boltzmann transport (8 atoms, 16 bands, 244 irreducible k-points): 10 s on 4 vCPUs (AMD EPYC).", "BoltzTraP2, band interpolation and search for valleys (8 atoms, 16 bands, 244 irreducible k-points): 12 s on 4 vCPUs (AMD EPYC).", "Together these used 24 vCPU-minutes."]}}